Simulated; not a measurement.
{"formula": "Ba3(BO3)(PO4)", "space_group": "P6_3mc", "property": "relaxed structure and formation energy", "method": {"name": "r²SCAN", "program": "dft", "known_error": "On oxides and halides in our tests, it missed measured formation enthalpies by 0.07 eV per atom and volumes by 1% on average. Its competing phases and elements may have used one too. Put on one zero, their energies agreed within 0.13 meV per atom in nine of ten, but about one magnetic run in fifty ended in another state."}, "notes": ["A learned potential took the relaxation's first steps, and DFT finished it. No distortion of lower symmetry was looked for, except any that an order of spins or orbitals brings, so the crystal may be unstable against one.", "The hull is built from a list of measured and predicted phases of these elements, in the same method. Most of those were relaxed by a learned potential and then loosely by DFT, which in a few left the potential's cell as it was.", "A label such as Ba1 counts that element's sites, in the structure's order.", "Our list of phases has no other structure of this formula, so none was compared.", "The gap in r²SCAN is typically 20 to 30% too narrow, by our tests."], "structure": {"cell": {"a": 5.521, "c": 14.723}, "sites": [["Ba", "2a", 0, 0, 0], ["Ba", "2b", "1/3", "2/3", 0.1213], ["Ba", "2b", "1/3", "2/3", 0.8374], ["B", "2b", "1/3", "2/3", 0.4787], ["P", "2a", 0, 0, 0.2231], ["O", "2a", 0, 0, 0.3276], ["O", "6c", 0.1511, 0.8489, 0.6866], ["O", "6c", 0.4786, 0.5214, 0.478]], "relaxed_in": "r²SCAN", "before_relaxation": {"source": "a calculated one from the Materials Project", "space_group": "P6_3mc", "cell": {"a": 5.6, "c": 14.9}, "sites": [["Ba", "2a", 0, 0, 0], ["Ba", "2b", "1/3", "2/3", 0.1219], ["Ba", "2b", "1/3", "2/3", 0.8379], ["B", "2b", "1/3", "2/3", 0.4787], ["P", "2a", 0, 0, 0.2248], ["O", "2a", 0, 0, 0.3289], ["O", "6c", 0.1505, 0.8495, 0.6884], ["O", "6c", 0.4778, 0.5222, 0.4782]]}}, "values": {"formation_energy_eV_per_atom": -3.065, "energy_above_hull_meV_per_atom": 29, "cohesive_energy_eV_per_atom": 6.03, "band_gap_eV": 3.87, "gap_is_direct": true, "least_direct_gap_eV": 3.87, "density_g_per_cm3": 4.83, "volume_Å3_per_atom": 16.19, "magnetic_order": "none", "dimensions_of_bonding": 3, "is_polar": true, "nearest_neighbours_Å": {"B–O": 1.39, "P–O": 1.54, "Ba–O": 2.54}, "neighbours": {"Ba1": "10 O (1 at 2.54, 6 at 2.79 and 3 at 3.10 Å)", "Ba2": "9 O (3 at 2.77 and 6 at 2.93 Å)", "Ba3": "9 O (3 at 2.74, 3 at 2.82 and 3 at 3.19 Å)", "B": "3 O at 1.39 Å", "P": "4 O at 1.54 Å", "O1": "1 P at 1.54 Å and 4 Ba (1 at 2.54 and 3 at 3.19 Å)", "O2": "1 P at 1.54 Å and 4 Ba (1 at 2.82, 2 at 2.93 and 1 at 3.10 Å)", "O3": "1 B at 1.39 Å and 4 Ba (1 at 2.74, 1 at 2.77 and 2 at 2.79 Å)"}, "shortest_distances_of_other_pairs_Å": {"Ba–B": 3.2, "Ba–P": 3.28, "Ba–Ba": 3.65}, "lowest_mixture_of_other_formulas": [{"formula": "Ba3(PO4)2", "space_group": "R-3m", "share_of_atoms": 0.542, "formation_energy_eV_per_atom": -3.151, "structure_is_from": "the Materials Project"}, {"formula": "Ba3(BO3)2", "space_group": "C2/c", "share_of_atoms": 0.458, "formation_energy_eV_per_atom": -3.026, "structure_is_from": "our own calculations"}], "energy_above_that_mixture_meV_per_atom": 29}, "measured": ["Measured: density 4.883 g/cm³ (hexagonal, calculated from X-ray cell)."], "notes_on_the_results": {"notes": ["Through its 10 O, Ba1 shares faces with 6 Ba and 1 P, edges with 3 B, and corners with 9 Ba and 1 P. Through its 9 O, Ba2 shares faces with 4 Ba, edges with 3 Ba and 3 P, and corners with 6 Ba and 3 B. Through its 9 O, Ba3 shares faces with 4 Ba, edges with 3 Ba and 3 P, and corners with 9 Ba and 3 B. Through its 3 O, B shares edges with 3 Ba, and corners with 6 Ba. Through its 4 O, P shares a face with 1 Ba, edges with 6 Ba, and a corner with 1 Ba.", "The formation energy is relative to bcc Ba, α-rhombohedral B, black P (measured enthalpies usually start from red P or else from white P, which lies higher) and O₂ molecules.", "The relaxed crystal is itself among the listed phases, one from the Materials Project, and the Materials Project or the COD lists a sample in its space group.", "No moments survive from a start with parallel spins.", "The band gap is direct, at Γ."]}, "run_times": {"relaxation_and_ground_state": ["The learned potential PET-MAD, first guess at the structure, which DFT may not use (24 atoms): 13 s on 4 vCPUs (Intel Xeon).", "r²SCAN single point, 2 runs (24 atoms): 37 s (32 k-points, spin-polarised) and 45 s (147 k-points) on 4 vCPUs (AMD EPYC).", "r²SCAN relaxation (24 atoms, 32 k-points, 5 steps): 19 s on 4 vCPUs (AMD EPYC).", "r²SCAN single point with band energies (24 atoms, 32 k-points, bands at 38 k-points): 18 s on 16 vCPUs (AMD EPYC).", "r²SCAN single point with band energies (24 atoms, 32 k-points, bands at 3 k-points): 19 s on 4 vCPUs (AMD EPYC).", "Together these used 14 vCPU-minutes."]}}